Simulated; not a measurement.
{"formula": "DyGaO3", "space_group": "Pnma", "property": "dielectric response", "method": {"name": "r²SCAN perturbation theory, at 0 K", "program": "our DFT code", "known_error": "In our tests against measurements, in r²SCAN, electronic permittivities of main-group and closed-shell compounds were typically 4% too high (65 crystals), and static ones under 20 were 4% off (85, mostly measured at room temperature); in oxides with 4f in the core, three electronic ones were within 7% and four static ones under 30 were 1 to 22% off."}, "notes": ["The indices and the reflectance, at normal incidence, hold well below the gap and above the vibrations, and the polarisability is by Clausius and Mossotti's relation. A single permittivity is a mean over directions, and the single index and the reflectance follow from the mean electronic permittivity. The principal indices are listed lowest first, and the birefringence is their spread.", "Tensors have x along a and y in the plane of a and b, and a Born tensor is that of the atom at its site's listed position, with a row for each direction of the field. An element's sites are numbered in the structure's order.", "The listed frequencies are harmonic, at Γ and transverse, with each degenerate set given once. Stability away from Γ wasn't calculated.", "The remaining notes are on the crystal's structure and ground state.", "Dy is calculated as trivalent, with its 4f electrons held in the core, so their moment and levels are left out. Its PAW file is pslibrary's, regenerated with an added f projector that was set by agreement with VASP.", "The gap in r²SCAN is usually too narrow, but the 4f levels that are left out, above all Pr's and Tb's, can really lie inside a wide gap, and make the real one narrower still."], "structure": {"cell": {"a": 5.532, "b": 7.537, "c": 5.244}, "sites": [["Dy", "4c", 0.0678, 0.25, 0.4814], ["Ga", "4a", 0, 0, 0], ["O", "4c", 0.4657, 0.25, 0.6061], ["O", "8d", 0.1969, 0.5545, 0.6953]], "relaxed_in": "r²SCAN", "starting_structure": "a calculated one from the Materials Project"}, "values": {"static_permittivity": 18.5, "electronic_permittivity": 4.21, "ionic_permittivity": 14.2, "refractive_index": 2.05, "principal_refractive_indices": [2.03, 2.061, 2.064], "birefringence": 0.034, "reflectance_below_the_gap": 0.119, "electronic_polarisability_Å3_per_formula_unit": 6.75, "static_permittivity_tensor": [[17.2, 0, 0], [0, 18.9, 0], [0, 0, 19.3]], "electronic_permittivity_tensor": [[4.25, 0, 0], [0, 4.12, 0], [0, 0, 4.26]], "born_charges_e": [{"site": "Dy", "mean": 3.84, "tensor": [[3.92, 0, 0.07], [0, 3.62, 0], [0.21, 0, 3.99]]}, {"site": "Ga", "mean": 3.31, "tensor": [[3.37, -0.09, 0.1], [-0.04, 3.3, 0.02], [0.14, 0.1, 3.27]]}, {"site": "O1", "mean": -2.39, "tensor": [[-2.14, 0, -0.37], [0, -2.54, 0], [-0.37, 0, -2.5]]}, {"site": "O2", "mean": -2.38, "tensor": [[-2.58, 0.12, 0.15], [0.15, -2.19, -0.1], [0.13, -0.13, -2.38]]}], "infrared_active_frequencies_cm-1": [110, 121, 163, 170, 177, 190, 243, 249, 264, 288, 292, 295, 318, 325, 357, 371, 377, 425, 463, 533, 542, 558, 574, 586, 601], "permittivity_that_each_adds": [0.06, 0.07, 0.14, 1.89, 1.3, 0.13, 0.95, 1.01, 1.11, 1.62, 0.09, 0.6, 2.82, 0.14, 0.01, 0.21, 1.09, 0.62, 0.18, 0.03, 0.02, 0.07, 0.0, 0.07, 0.02], "other_optical_frequencies_cm-1": [89, 113, 114, 133, 144, 152, 165, 166, 193, 251, 264, 276, 296, 320, 337, 339, 355, 377, 394, 399, 404, 407, 427, 495, 511, 515, 540, 557, 574, 634, 654, 680], "highest_polar_longitudinal_frequency_cm-1": 657}, "ground_state": {"method": "r²SCAN", "program": "our DFT code", "energy_above_hull_meV_per_atom": 25, "magnetic_order_without_4f_moments": "none"}, "notes_on_the_results": {"notes": ["Of the 14.2 that the ions add to the mean permittivity, 2.82 comes from the vibration at 318 cm⁻¹ (kinetic energy 61% O and 36% Ga), 1.89 from that at 170 cm⁻¹ (41% O, 37% Ga and 22% Dy) and 1.62 from that at 288 cm⁻¹ (57% O and 40% Ga). The lowest vibration that adds 0.1 or more is at 163 cm⁻¹ (79% Ga and 15% Dy), and adds 0.14. The polar vibrations' mean frequency, weighted by what each adds and taken over inverse squares, is 244 cm⁻¹.", "The lowest optical vibration's kinetic energy is 83% Dy, and the highest one's 100% O.", "The structure's symmetry forbids piezoelectricity."]}, "run_times": {"this_property": ["Our DFT code, r²SCAN DFPT Γ-point phonons, permittivity and Born charges with their ground state (20 atoms, 54 k-points, 96-point k-mesh for the field's response in a reduced basis): 5.7 min on 16 vCPUs (AMD EPYC)."]}}